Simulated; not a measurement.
{"formula": "LiBrO4·H2O", "space_group": "C2/c", "property": "surface energy and band edges", "of": {"face": "(1 0 1)", "termination": "half a plane of O, with half a plane of O at 0.74 Å and H at 0.90 Å beneath it as cut"}, "method": {"name": "r²SCAN on a slab, with HSE06 for the band edges that are marked so", "program": "dft", "known_error": "In our tests on ten faces, ionisation energies were on average 0.4 eV off in HSE06 and 0.8 in r²SCAN, and up to 1.1 and 1.7 too low (MgO), and seven faces' affinities 0.3 and 0.4 eV off on average, and up to 0.9 and 1.2; the surface energy is untested."}, "notes": ["The band edges are the crystal's own, and leave out the face's states in the gap.", "The cut isn't flat, but goes round some atoms.", "The cut breaks 7.0 Li–O (2.12 to 2.17 Å) bonds per nm², besides 3.5 H···O (1.98 Å) hydrogen bonds, for the two new faces together.", "The slab is bare and stoichiometric. A learned potential (PET-OMat) chose its cut and starting positions, from which r²SCAN relaxed it, with its middle held. A reconstruction may have been missed.", "The remaining notes are on the crystal's structure and ground state.", "The gap in r²SCAN is typically 20 to 30% too narrow, by our tests."], "caution": "The crystal's structure or ground state is in some doubt; see the notes after the results.", "values": {"surface_energy_J_per_m2": 0.19, "ionisation_energy_eV": 8.6, "electron_affinity_eV": 4.37, "ionisation_energy_hse06_eV": 9.54, "electron_affinity_hse06_eV": 3.87, "gap_at_face_eV": 3.86, "filled_surface_states_above_valence_top_eV": 0.37, "tensile_surface_stress_averaged_over_directions_N_per_m": 0.4, "outer_atoms_move_out_from_slab_middle_A": {"O": 0.08}}, "structure": {"cell": {"a": 14.497, "b": 5.511, "c": 10.567, "beta": 111.68}, "sites": [["Li", "4c", 0.25, 0.25, 0], ["Li", "4e", 0, 0.5739, 0.25], ["H", "8f", 0.096, 0.4417, 1.0119], ["H", "8f", 0.1413, 0.3743, 0.441], ["Br", "8f", 0.1312, 0.058, 0.2123], ["O", "8f", 0.0634, 0.179, 0.6521], ["O", "8f", 0.0645, 0.3008, 0.158], ["O", "8f", 0.1209, 0.4572, 0.9386], ["O", "8f", 0.1715, 0.0557, 0.3779], ["O", "8f", 0.2239, 0.0621, 0.1619]], "relaxed_in": "r²SCAN", "starting_structure": "a measured one from the Crystallography Open Database", "slab": {"atoms": 216, "thickness_A": 20.5, "surface_cell": {"a": 5.51, "b": 20.86, "gamma": 90.0}}}, "ground_state": {"method": "r²SCAN", "program": "dft", "energy_above_hull_meV_per_atom": 171, "magnetic_order": "none"}, "notes_on_the_results": {"notes": ["The remaining notes are on the crystal's structure and ground state.", "Learned potentials relaxed some other structures of this formula and put them higher, and DFT didn't calculate them, so one may still be lower."]}, "run_times": {"this_property": ["The learned potential PET-OMat, first guess at the structure, which DFT may not use (36 atoms): 14 s on 4 vCPUs (AMD EPYC).", "The learned potential PET-OMat, screening and relaxations of candidate slabs, 4 runs: from 8 s (at most 128 atoms) to 12 min (at most 128 atoms, 12 faces) on 16 vCPUs (Intel Xeon), summing to 20 min.", "r²SCAN relaxation in a fixed cell, 7 runs (cell with vacuum): from 75 s (144 atoms, 3 k-points, 9 steps) to 8.6 min (180 atoms, 20 k-points, 11 steps) on 16 vCPUs (Intel Xeon), summing to 22 min.", "r²SCAN single point, 11 runs: from 11 s (36 atoms, 40 k-points) to 7.0 min (180 atoms, 42 k-points, cell with vacuum) on 16 vCPUs, summing to 16 min.", "r²SCAN single point (36 atoms, 32 k-points): 13 s on 4 vCPUs (Intel Xeon).", "r²SCAN single point with band energies, 3 runs (cell with vacuum): from 3.8 min (216 atoms, 4 k-points, bands at 13 k-points) to 23 min (180 atoms, 42 k-points, bands at 17 k-points) on 16 vCPUs (Intel Xeon), summing to 31 min.", "r²SCAN single point with band energies, 2 runs (36 atoms, bands at 1 k-point): 13 s (16 k-points) and 15 s (20 k-points) on 4 vCPUs (Intel Xeon).", "HSE06 single point with band energies (36 atoms, 16 k-points, bands at 1 k-point): 22 s on 16 vCPUs (Intel Xeon).", "HSE06 single point, 3 runs (cell with vacuum): from 2.2 min (108 atoms, 3 k-points) to 4.8 min (144 atoms, 3 k-points) on 16 vCPUs, summing to 9.5 min.", "Together these used 26 vCPU-hours.", "These runs were for 3 cuts of its faces together."]}}